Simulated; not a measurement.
{"material": "β-AlGaO₃/β-Al₁.₂₅Ga₀.₇₅O₃ on β-Al₀.₂₅Ga₁.₇₅O₃(−201)", "family": "junctions of β-Ga₂O₃'s alloys", "design": {"substrate": "beta-Al0.25Ga1.75O3", "face": "-201", "first": "beta-AlGaO3", "second": "beta-Al1.25Ga0.75O3"}, "junction": "β-AlGaO₃/β-Al₁.₂₅Ga₀.₇₅O₃ on β-Al₀.₂₅Ga₁.₇₅O₃(−201)", "structure": "β-gallia", "substrate": "β-Al₀.₂₅Ga₁.₇₅O₃", "face": "(−201)", "method": {"program": "dft", "version": "0.2.0 for most permittivities and relaxations of superlattices", "settings": "PAW at 520 eV. Each layer is relaxed in r²SCAN as a strained bulk crystal. Its band edges are those of a dielectric-dependent hybrid, which is PBE0 with its share of exact exchange set once to the inverse of the layer's electronic permittivity in r²SCAN. r²SCAN adds the shifts from a finer k-mesh and from spin–orbit coupling. The potentials at the atoms of an r²SCAN superlattice line up the two layers, whose middles are held while the interfaces relax, and the barriers are the mean of its two interfaces'."}, "check_against_measurements": {"summary": "The barrier for electrons was compared with 10 measured junctions of β-(Al,Ga)₂O₃ on β-Ga₂O₃ (Bhuiyan et al., 2020, 2021 and 2023; Wakabayashi et al., 2018), each a valence offset from photoemission plus measured gaps, with up to 52% Al, which was rounded to eighths. Its mean error was 0.07 eV in a value and 0.12 eV in a change between two junctions, but nine of the ten come from one laboratory and are uncertain by 0.15 to 0.2 eV, and four are on (100), which isn't offered here since its calculated value depends by up to 0.2 eV on where the alloy's cell is cut. The barrier for holes, on which the type of alignment rests, failed its check, and the face's effect, alloys with In or more Al, other substrates and the gaps are unchecked.", "properties": {"barrier for electrons": {"bar": "met", "least_change_taken_as_resolved": "0.2 eV"}}, "failed": {"barrier for holes": "an error in a change of 0.133 eV, against a bar of 0.06 and 0.125 for predicting no change"}}, "warnings": "An alloy is one small ordered cell, the interfaces are undoped, and the atoms don't vibrate. Whether a layer could be grown, or would relax its strain, separate or take another structure, is untested.", "definitions": "The barrier for electrons is the second layer's conduction edge less the first's, and that for holes is the first's valence edge less the second's. Of the four methods, the last is the result, and the only one that the check against measurements speaks of. The substrate only sets the lattice in the plane. Strain is positive under tension, against a lattice that in an alloy is interpolated linearly between calculated ones.", "barriers_from_the_first_layer_into_the_second_eV": {"r²SCAN": {"electrons": 0.178, "holes": 0.039}, "HSE06": {"electrons": 0.16, "holes": 0.05}, "dielectric-dependent hybrid": {"electrons": 0.19, "holes": 0.108}, "that hybrid with spin–orbit coupling": {"electrons": 0.19, "holes": 0.108}}, "calculated_alignment": "straddling (type I)", "layers": [{"material": "β-AlGaO₃", "is_an_ordered_model_of_an_alloy": true, "strains_along_the_cell_vectors_in_the_plane_percent": [1.42, 1.65], "principal_strains_in_the_plane_percent": [1.42, 1.65], "strain_along_the_growth_percent": -1.12, "mean_bonds_A": {"Al–O": 1.949, "Ga–O in tetrahedra": 1.851}, "electronic_permittivity_r2scan": 3.37, "share_of_exact_exchange": 0.297, "orbitals_of_the_edges_r2scan": {"valence": {"O 2p": 0.984, "Ga 3d": 0.01}, "conduction": {"O 2s": 0.308, "O 2p": 0.055, "Al 3s": 0.21, "Ga 4s": 0.423}}, "gap_eV": {"r²SCAN": 3.795, "HSE06": 4.918, "dielectric-dependent hybrid": 6.143, "that hybrid with spin–orbit coupling": 6.143}, "structure_before_relaxing_A": {"symbols": ["O", "O", "O", "O", "O", "O", "O", "O", "O", "O", "O", "O", "Al", "Al", "Al", "Al", "Ga", "Ga", "Ga", "Ga"], "cell": [[14.667511, 0.0, 0.0], [0.0, 3.023, 0.0], [3.340329, 0.0, 4.571754]], "positions": [[3.262331, 0.0, 0.992071], [10.596086, 1.5115, 0.992071], [12.982244, 0.0, 1.005786], [5.648489, 1.5115, 1.005786], [8.160273, 0.0, 1.211515], [15.494028, 1.5115, 1.211515], [9.847567, 0.0, 3.360239], [2.513812, 1.5115, 3.360239], [5.025596, 0.0, 3.565968], [12.359351, 1.5115, 3.565968], [14.745509, 0.0, 3.579683], [7.411754, 1.5115, 3.579683], [5.006996, 0.0, 0.027431], [12.340751, 1.5115, 0.027431], [13.000844, 0.0, 4.544323], [5.667089, 1.5115, 4.544323], [14.633462, 0.0, 1.760125], [7.299706, 1.5115, 1.760125], [3.374378, 0.0, 2.811629], [10.708134, 1.5115, 2.811629]]}, "structure_after_relaxing_A": {"symbols": ["O", "O", "O", "O", "O", "O", "O", "O", "O", "O", "O", "O", "Al", "Al", "Al", "Al", "Ga", "Ga", "Ga", "Ga"], "cell": [[14.667511, 0.0, 0.0], [0.0, 3.023, 0.0], [3.435719, 0.0, 4.562128]], "positions": [[3.306343, -0.0, 0.970176], [10.640098, 1.5115, 0.970176], [12.993099, -0.0, 0.953785], [5.659343, 1.5115, 0.953785], [8.232356, -0.0, 1.167395], [15.566112, 1.5115, 1.167395], [9.870874, -0.0, 3.394734], [2.537118, 1.5115, 3.394734], [5.110132, 0.0, 3.608343], [12.443887, 1.5115, 3.608343], [14.796887, 0.0, 3.591952], [7.463132, 1.5115, 3.591952], [4.98581, 0.0, 0.01459], [12.319565, 1.5115, 0.01459], [13.117421, -0.0, 4.547538], [5.783665, 1.5115, 4.547538], [14.66519, -0.0, 1.722855], [7.331434, 1.5115, 1.722855], [3.43804, -0.0, 2.839273], [10.771796, 1.5115, 2.839273]]}}, {"material": "β-Al₁.₂₅Ga₀.₇₅O₃", "is_an_ordered_model_of_an_alloy": true, "strains_along_the_cell_vectors_in_the_plane_percent": [1.91, 2.2], "principal_strains_in_the_plane_percent": [1.91, 2.2], "strain_along_the_growth_percent": -1.34, "mean_bonds_A": {"Al–O": 1.953, "Al–O in tetrahedra": 1.795, "Ga–O in tetrahedra": 1.848}, "electronic_permittivity_r2scan": 3.28, "share_of_exact_exchange": 0.305, "orbitals_of_the_edges_r2scan": {"valence": {"O 2p": 0.984, "Ga 3d": 0.008}, "conduction": {"O 2s": 0.306, "O 2p": 0.061, "Al 3s": 0.252, "Ga 4s": 0.373}}, "gap_eV": {"r²SCAN": 4.012, "HSE06": 5.128, "dielectric-dependent hybrid": 6.441, "that hybrid with spin–orbit coupling": 6.442}, "structure_before_relaxing_A": {"symbols": ["O", "O", "O", "O", "O", "O", "O", "O", "O", "O", "O", "O", "Al", "Al", "Al", "Al", "Al", "Ga", "Ga", "Ga"], "cell": [[14.667511, 0.0, 0.0], [0.0, 3.023, 0.0], [3.316208, 0.0, 4.538628]], "positions": [[3.257097, 0.0, 0.984882], [10.590852, 1.5115, 0.984882], [12.976938, 0.0, 0.998498], [5.643182, 1.5115, 0.998498], [8.153881, 0.0, 1.202736], [15.487636, 1.5115, 1.202736], [9.829839, 0.0, 3.335892], [2.496083, 1.5115, 3.335892], [5.006782, 0.0, 3.54013], [12.340537, 1.5115, 3.54013], [14.726623, 0.0, 3.553746], [7.392867, 1.5115, 3.553746], [5.006851, 0.0, 0.027232], [12.340607, 1.5115, 0.027232], [12.976868, 0.0, 4.511396], [5.643113, 1.5115, 4.511396], [14.624175, 0.0, 1.747372], [7.29042, 1.5115, 1.747372], [3.359544, 0.0, 2.791256], [10.6933, 1.5115, 2.791256]]}, "structure_after_relaxing_A": {"symbols": ["O", "O", "O", "O", "O", "O", "O", "O", "O", "O", "O", "O", "Al", "Al", "Al", "Al", "Al", "Ga", "Ga", "Ga"], "cell": [[14.667511, 0.0, 0.0], [0.0, 3.023, 0.0], [3.429805, 0.0, 4.532669]], "positions": [[3.286886, -0.0, 0.97137], [10.667602, 1.5115, 0.953561], [13.067551, -0.0, 0.943378], [5.649678, 1.5115, 0.95613], [8.242048, -0.0, 1.15119], [15.493548, 1.5115, 1.196617], [9.860456, 0.0, 3.373321], [2.528651, 1.5115, 3.353487], [5.087055, 0.0, 3.613394], [12.442256, 1.5115, 3.575668], [14.795859, -0.0, 3.517181], [7.443719, 1.5115, 3.573374], [4.970478, -0.0, 0.013348], [12.348059, 1.5115, 0.018943], [13.132461, -0.0, 4.495663], [5.749247, 1.5115, 4.549069], [14.678082, -0.0, 1.71066], [7.333993, 1.5115, 1.703516], [3.430552, 0.0, 2.832492], [10.764982, 1.5115, 2.824322]]}}], "superlattice": {"thicknesses_A": {"β-Al₁.₂₅Ga₀.₇₅O₃": 13.6, "β-AlGaO₃": 13.7}, "atoms_held": [1, 4, 7, 10, 13, 16, 19, 22, 25, 28, 31, 34, 37, 40, 43, 46, 49, 52, 55, 58, 61, 64, 67, 70, 73, 76, 79, 82, 85, 88, 91, 94, 97, 100, 103, 106, 109, 112, 115, 118], "structure_before_relaxing_A": {"symbols": ["O", "O", "O", "O", "O", "O", "O", "O", "O", "O", "O", "O", "O", "O", "O", "O", "O", "O", "O", "O", "O", "O", "O", "O", "O", "O", "O", "O", "O", "O", "O", "O", "O", "O", "O", "O", "Al", "Al", "Al", "Al", "Al", "Al", "Al", "Al", "Al", "Al", "Al", "Al", "Al", "Al", "Al", "Ga", "Ga", "Ga", "Ga", "Ga", "Ga", "Ga", "Ga", "Ga", "O", "O", "O", "O", "O", "O", "O", "O", "O", "O", "O", "O", "O", "O", "O", "O", "O", "O", "O", "O", "O", "O", "O", "O", "O", "O", "O", "O", "O", "O", "O", "O", "O", "O", "O", "O", "Al", "Al", "Al", "Al", "Al", "Al", "Al", "Al", "Al", "Al", "Al", "Al", "Ga", "Ga", "Ga", "Ga", "Ga", "Ga", "Ga", "Ga", "Ga", "Ga", "Ga", "Ga"], "cell": [[14.667511, 0.0, 0.0], [0.0, 3.023, 0.0], [5.929061, 0.0, 27.284391]], "positions": [[3.286886, 0.0, 0.97137], [6.716691, 0.0, 5.504039], [10.146496, 0.0, 10.036708], [10.667602, 1.5115, 0.953561], [14.097407, 1.5115, 5.48623], [2.859701, 1.5115, 10.018899], [13.067551, 0.0, 0.943378], [1.829845, 0.0, 5.476047], [5.25965, 0.0, 10.008716], [5.649678, 1.5115, 0.95613], [9.079483, 1.5115, 5.488799], [12.509288, 1.5115, 10.021468], [8.242048, 0.0, 1.15119], [11.671853, 0.0, 5.683859], [15.101658, 0.0, 10.216528], [0.826037, 1.5115, 1.196617], [4.255842, 1.5115, 5.729286], [7.685647, 1.5115, 10.261955], [9.860456, 0.0, 3.373321], [13.290261, 0.0, 7.90599], [16.720066, 0.0, 12.438659], [2.528651, 1.5115, 3.353487], [5.958456, 1.5115, 7.886156], [9.388261, 1.5115, 12.418825], [5.087055, 0.0, 3.613394], [8.51686, 0.0, 8.146063], [11.946665, 0.0, 12.678732], [12.442256, 1.5115, 3.575668], [15.872061, 1.5115, 8.108337], [4.634355, 1.5115, 12.641006], [14.795859, 0.0, 3.517181], [3.558153, 0.0, 8.04985], [6.987958, 0.0, 12.582519], [7.443719, 1.5115, 3.573374], [10.873524, 1.5115, 8.106043], [14.303329, 1.5115, 12.638712], [4.970478, 0.0, 0.013348], [8.400283, 0.0, 4.546017], [11.830088, 0.0, 9.078686], [12.348059, 1.5115, 0.018943], [1.110353, 1.5115, 4.551612], [4.540158, 1.5115, 9.084281], [13.132461, 0.0, 4.495663], [16.562266, 0.0, 9.028332], [5.32456, 0.0, 13.561001], [5.749247, 1.5115, 4.549069], [9.179052, 1.5115, 9.081738], [12.608857, 1.5115, 13.614407], [14.678082, 0.0, 1.71066], [3.440376, 0.0, 6.243329], [6.870181, 0.0, 10.775998], [7.333993, 1.5115, 1.703516], [10.763798, 1.5115, 6.236185], [14.193603, 1.5115, 10.768854], [3.430552, 0.0, 2.832492], [6.860357, 0.0, 7.365161], [10.290162, 0.0, 11.89783], [10.764982, 1.5115, 2.824322], [14.194787, 1.5115, 7.356991], [2.957081, 1.5115, 11.88966], [13.595758, 0.0, 14.568183], [17.031477, 0.0, 19.130311], [5.799685, 0.0, 23.692439], [6.262002, 1.5115, 14.568183], [9.697721, 1.5115, 19.130311], [13.13344, 1.5115, 23.692439], [8.615003, 0.0, 14.551792], [12.050722, 0.0, 19.11392], [15.486441, 0.0, 23.676048], [15.948758, 1.5115, 14.551792], [4.716966, 1.5115, 19.11392], [8.152685, 1.5115, 23.676048], [3.85426, 0.0, 14.765402], [7.289979, 0.0, 19.32753], [10.725698, 0.0, 23.889658], [11.188016, 1.5115, 14.765402], [14.623735, 1.5115, 19.32753], [18.059454, 1.5115, 23.889658], [5.492778, 0.0, 16.992741], [8.928497, 0.0, 21.554869], [12.364216, 0.0, 26.116997], [12.826533, 1.5115, 16.992741], [16.262252, 1.5115, 21.554869], [19.697971, 1.5115, 26.116997], [15.399547, 0.0, 17.20635], [18.835266, 0.0, 21.768478], [7.603474, 0.0, 26.330606], [8.065791, 1.5115, 17.20635], [11.50151, 1.5115, 21.768478], [14.937229, 1.5115, 26.330606], [10.418791, 0.0, 17.189959], [13.85451, 0.0, 21.752087], [17.290229, 0.0, 26.314215], [17.752547, 1.5115, 17.189959], [6.520755, 1.5115, 21.752087], [9.956474, 1.5115, 26.314215], [15.275225, 0.0, 13.612597], [4.043433, 0.0, 18.174725], [7.479152, 0.0, 22.736853], [7.941469, 1.5115, 13.612597], [11.377188, 1.5115, 18.174725], [14.812907, 1.5115, 22.736853], [8.739325, 0.0, 18.145545], [12.175044, 0.0, 22.707673], [15.610763, 0.0, 27.269801], [16.07308, 1.5115, 18.145545], [19.508799, 1.5115, 22.707673], [8.277007, 1.5115, 27.269801], [10.287094, 0.0, 15.320862], [13.722813, 0.0, 19.88299], [17.158532, 0.0, 24.445118], [17.620849, 1.5115, 15.320862], [6.389057, 1.5115, 19.88299], [9.824776, 1.5115, 24.445118], [13.727455, 0.0, 16.43728], [17.163174, 0.0, 20.999408], [5.931382, 0.0, 25.561536], [6.3937, 1.5115, 16.43728], [9.829419, 1.5115, 20.999408], [13.265138, 1.5115, 25.561536]]}, "structure_after_relaxing_A": {"symbols": ["O", "O", "O", "O", "O", "O", "O", "O", "O", "O", "O", "O", "O", "O", "O", "O", "O", "O", "O", "O", "O", "O", "O", "O", "O", "O", "O", "O", "O", "O", "O", "O", "O", "O", "O", "O", "Al", "Al", "Al", "Al", "Al", "Al", "Al", "Al", "Al", "Al", "Al", "Al", "Al", "Al", "Al", "Ga", "Ga", "Ga", "Ga", "Ga", "Ga", "Ga", "Ga", "Ga", "O", "O", "O", "O", "O", "O", "O", "O", "O", "O", "O", "O", "O", "O", "O", "O", "O", "O", "O", "O", "O", "O", "O", "O", "O", "O", "O", "O", "O", "O", "O", "O", "O", "O", "O", "O", "Al", "Al", "Al", "Al", "Al", "Al", "Al", "Al", "Al", "Al", "Al", "Al", "Ga", "Ga", "Ga", "Ga", "Ga", "Ga", "Ga", "Ga", "Ga", "Ga", "Ga", "Ga"], "cell": [[14.667511, 0.0, 0.0], [0.0, 3.023, 0.0], [5.929061, 0.0, 27.284391]], "positions": [[3.282161, -0.0, 0.959542], [6.716691, 0.0, 5.504039], [10.146055, 0.0, 10.04341], [10.66305, 1.5115, 0.970444], [14.097407, 1.5115, 5.48623], [2.858491, 1.5115, 10.017308], [13.076783, 0.0, 0.956501], [1.829845, 0.0, 5.476047], [5.256087, 0.0, 10.005273], [5.643142, 1.5115, 0.947948], [9.079483, 1.5115, 5.488799], [12.511969, 1.5115, 10.020947], [8.233419, 0.0, 1.154347], [11.671853, 0.0, 5.683859], [15.103099, -0.0, 10.216858], [0.832034, 1.5115, 1.192888], [4.255842, 1.5115, 5.729286], [7.68555, 1.5115, 10.265011], [9.858197, -0.0, 3.379896], [13.290261, 0.0, 7.90599], [16.722167, -0.0, 12.43868], [2.530031, 1.5115, 3.351099], [5.958456, 1.5115, 7.886156], [9.396193, 1.5115, 12.441265], [5.084918, -0.0, 3.609949], [8.51686, 0.0, 8.146063], [11.973279, 0.0, 12.662706], [12.442939, 1.5115, 3.57966], [15.872061, 1.5115, 8.108337], [4.625521, 1.5115, 12.644028], [14.799464, -0.0, 3.517551], [3.558153, 0.0, 8.04985], [6.972347, -0.0, 12.574323], [7.440688, 1.5115, 3.572964], [10.873524, 1.5115, 8.106043], [14.320848, 1.5115, 12.640566], [4.967746, 0.0, 0.001229], [8.400283, 0.0, 4.546017], [11.831678, 0.0, 9.080028], [12.356527, 1.5115, 0.036688], [1.110353, 1.5115, 4.551612], [4.536522, 1.5115, 9.080287], [13.134085, -0.0, 4.495664], [16.562266, 0.0, 9.028332], [5.307072, -0.0, 13.568624], [5.747245, 1.5115, 4.546494], [9.179052, 1.5115, 9.081738], [12.643485, 1.5115, 13.600243], [14.688973, -0.0, 1.71069], [3.440376, 0.0, 6.243329], [6.864515, -0.0, 10.767827], [7.323791, 1.5115, 1.703412], [10.763798, 1.5115, 6.236185], [14.196133, 1.5115, 10.769979], [3.429173, 0.0, 2.82218], [6.860357, 0.0, 7.365161], [10.302616, 0.0, 11.907135], [10.763566, 1.5115, 2.835296], [14.194787, 1.5115, 7.356991], [2.953356, 1.5115, 11.887521], [13.599381, -0.0, 14.580375], [17.031477, 0.0, 19.130311], [5.799655, 0.0, 23.686157], [6.265425, 1.5115, 14.551855], [9.697721, 1.5115, 19.130311], [13.134858, 1.5115, 23.694032], [8.604429, -0.0, 14.538049], [12.050722, 0.0, 19.11392], [15.49079, -0.0, 23.679247], [15.954515, 1.5115, 14.559459], [4.716966, 1.5115, 19.11392], [8.149878, 1.5115, 23.676421], [3.861723, 0.0, 14.762632], [7.289979, 0.0, 19.32753], [10.724184, 0.0, 23.889129], [11.181048, 1.5115, 14.770445], [14.623735, 1.5115, 19.32753], [18.057389, 1.5115, 23.8853], [5.495047, 0.0, 16.986249], [8.928497, 0.0, 21.554869], [12.362148, 0.0, 26.116943], [12.825558, 1.5115, 16.996215], [16.262252, 1.5115, 21.554869], [19.6892, 1.5115, 26.095451], [15.401533, 0.0, 17.209926], [18.835266, 0.0, 21.768478], [7.575596, -0.0, 26.347774], [8.065243, 1.5115, 17.202501], [11.50151, 1.5115, 21.768478], [14.945877, 1.5115, 26.328518], [10.415252, 0.0, 17.189165], [13.85451, 0.0, 21.752087], [17.306315, 0.0, 26.324131], [17.755227, 1.5115, 17.190474], [6.520755, 1.5115, 21.752087], [9.93817, 1.5115, 26.312343], [15.277448, -0.0, 13.6239], [4.043433, 0.0, 18.174725], [7.477798, -0.0, 22.735209], [7.932195, 1.5115, 13.594066], [11.377188, 1.5115, 18.174725], [14.817123, 1.5115, 22.740762], [8.738002, 0.0, 18.145533], [12.175044, 0.0, 22.707673], [15.627187, 0.0, 27.26408], [16.074881, 1.5115, 18.148265], [19.508799, 1.5115, 22.707673], [8.240906, 1.5115, 27.285272], [10.273879, 0.0, 15.320484], [13.722813, 0.0, 19.88299], [17.164113, -0.0, 24.455257], [17.629908, 1.5115, 15.321074], [6.389057, 1.5115, 19.88299], [9.822091, 1.5115, 24.443746], [13.728672, -0.0, 16.448091], [17.163174, 0.0, 20.999408], [5.918272, -0.0, 25.552884], [6.395339, 1.5115, 16.426928], [9.829419, 1.5115, 20.999408], [13.269002, 1.5115, 25.563635]]}}, "run_times": ["r²SCAN relaxation of a strained layer in the DFT code, 2 runs (20 atoms): 35 to 49 s each on 16 vCPUs (AMD EPYC, Intel Xeon).", "r²SCAN bands and permittivity of a strained layer in the DFT code, 2 runs (20 atoms): 119 to 136 s each on 16 vCPUs (AMD EPYC).", "r²SCAN, HSE06, dielectric-dependent hybrid and spin–orbit levels of a strained layer in the DFT code, 2 runs (20 atoms): 35 to 60 s each on 16 vCPUs (AMD EPYC, Intel Xeon).", "r²SCAN relaxation of the superlattice (120 atoms): 161 s on 16 vCPUs (AMD EPYC)."]}